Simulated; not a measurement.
{"formula": "SiC", "space_group": "P6_3mc", "property": "point defect", "of": {"defect": "interstitial Cu"}, "method": {"name": "HSE06 supercell at one k-point, with the atoms relaxed from where r²SCAN left them after a search in PBEsol, and corrected for its size, with r²SCAN's changes of energy in a larger supercell of 184 atoms", "program": "VASP 6.6.1, with our DFT code for the band gap and the permittivities, and pydefect 0.10.1 for the correction", "known_error": "Twelve levels of V to Ni in five semiconductors, none an oxide or halide, lay 0.2 eV too near the valence band on average and up to 0.75; those tests had no larger supercell and no relaxation in the hybrid. This method failed a later check on impurities of many sorts, though it would have passed without the cases in Ge. It missed 11 of 52 measured levels, and we allowed at most a fifth. With each missed one put at a band edge, it was off by 17% of the gap on average, and a guess of mid-gap by 24%. That leaves out 54 more, which it hadn't settled or hadn't been run for. Of the 33 in hosts other than Ge it missed 2, and was off by 9%, against that guess's 24%."}, "notes": ["Charges from +3 to −1 were calculated, in a supercell of 96 atoms whose images lie 10.1 Å apart. There, at one mean-value k-point, away from Γ, VASP relaxed 22 defect structures with PBEsol, and then, with r²SCAN, the best at each charge that the defect held. A relaxation stops, often at its first step in the second functional, once it is predicted to gain under 4 meV more in the first or 8 meV in the second, and that gain is counted. One that runs out of steps may have up to 50 meV left. The size correction (after Kumagai and Oba) uses a static permittivity of 9.8 to 10.4 by axis.", "Where Cu has a partly filled d or f shell, its levels are less sure, since its starting structures and spins come from semilocal functionals, and a hybrid too can misplace such a shell.", "Only its likeliest places were calculated, so a lower one may have been missed. Only the nearest neighbours are listed, so longer bonds may be left out.", "The remaining notes are on the crystal's structure and ground state.", "A crystal with this formula and space group has been made, but this one began from another, predicted structure, and needn't have the same arrangement of atoms.", "The gap in r²SCAN is typically 20 to 30% too narrow, by our tests."], "caution": "Some of these results are doubtful; see the notes after them.", "values": {"host_band_gap_eV": 3.14, "stable_charges": [1, 0], "transition_levels": [{"charges": "+1/0", "above_valence_band_eV": 3.09, "below_conduction_band_eV": 0.05, "kind": "shallow donor"}]}, "structure": {"cell": {"a": 3.078, "c": 10.076}, "sites": [["Si", "2a", 0, 0, 0], ["Si", "2b", "1/3", "2/3", 0.2501], ["C", "2a", 0, 0, 0.1874], ["C", "2b", "1/3", "2/3", 0.4381]], "relaxed_in": "r²SCAN", "starting_structure": "a calculated one from the Alexandria database"}, "ground_state": {"method": "r²SCAN", "program": "our DFT code", "energy_above_hull_meV_per_atom": 0, "magnetic_order": "none"}, "notes_on_the_results": {"notes": ["VASP then relaxed the perfect cell and four of the defect's structures in HSE06, on the same lattice. The perfect cell's atoms hardly moved. The valence-band top is the perfect cell's highest level, moved by r²SCAN's step from its k-point to the true top, and the gap of 3.1 eV is HSE06's by our DFT code.", "With r²SCAN, VASP also relaxed the states that are stable or nearly so in a larger supercell, of 184 atoms whose images lie 13.0 Å apart, and corrected them likewise. That changed their energies by −0.02 eV at +1 and −0.04 eV at 0. HSE06 wasn't run in that cell, and its energies at those charges are given the same changes.", "As the Fermi level rises through the gap, the defect's charge goes from +1 to 0. (+1/0) is shallow: no deeper state of its electron was found, and a hydrogen-like model with a calculated band mass of 0.35 free-electron masses binds it by roughly 0.049 eV. No negative state was found to be stable in the gap (though the crossing (+1/−1) lies only 0.28 eV inside the conduction band).", "Counting from the valence-band top, the study from r²SCAN's energies, in the same gap, has (+1/0) shallow, about 0.049 eV from the conduction-band bottom by a hydrogen-like model.", "At a charge of +1, it has 4 C at 1.96 Å and 6 Si at 2.30 Å.", "At a charge of −1 it can rearrange, but the best such structure that was found misses being stable by 0.61 eV where it comes nearest: it has 3 C at 1.94 Å and 6 Si at 2.22 to 2.33 Å.", "The defect's own relaxation in HSE06 gained 0.00 eV at +1, 0.01 eV at 0 and 0.01 eV at −1.", "These further numbers aren't settled. Another state at a charge of 0 isn't counted, since some of the charge is in a band. If it is counted, then by HSE06's own states, at +1, 0 and −1, (+1/0) lies 0.05 eV inside the conduction band. The energy of so spread an electron depends on the cell. At its one k-point, the perfect crystal's lowest empty level lies 0.43 eV above the conduction-band bottom, and the electron gains up to 0.13 eV by exchange with itself.", "A shallow level's depth isn't the hybrid's own, since the model takes its mass and permittivity from the study in r²SCAN. HSE06 often makes so wide a gap too narrow, by a few tenths of an eV or, in the widest, by over 2 eV, so levels may lie further from one edge or both than is given, and one just inside the true gap may be missed.", "The functionals r²SCAN, HSE06 and DD-RSH-CAM agree that this defect can turn positive (a donor level), and that it is stable at a charge of +1 and 0. A level counts here however deep it is, and needn't dope the crystal. The one level that can be compared is (+1/0): r²SCAN, HSE06 and DD-RSH-CAM make it shallow by the same hydrogen-like model, and differ by 1% of the gap. These results aren't independent: each hybrid starts from r²SCAN's structures and spins and tries no other charge, and r²SCAN takes HSE06's band edges.", "Across a series of dopants between the atoms in this crystal, r²SCAN, HSE06 and DD-RSH-CAM mostly agree on the trend of the levels that all three give as values. Among 19 dopants, 210 pairs of those levels have the same charges and lie at least 5% of the gap apart in some functional, and all three put 181 of these pairs in the same order. That leaves out any level that one of them doesn't settle, on which they may agree less. On whether a dopant can turn positive, negative, both or neither anywhere in the gap, they agree for 19 of the 19 whose stable charges all three give."]}, "run_times": {"this_property": ["Our DFT code, r²SCAN single point (8 atoms, 192 k-points): 10 s on 4 vCPUs (Intel Xeon).", "Our DFT code, HSE06 single point with band energies (8 atoms, 192 k-points, bands at 2 k-points): 10 s on 16 vCPUs (Intel Xeon).", "Our DFT code, r²SCAN single point with band energies (8 atoms, 300 k-points, bands at 4 k-points): 7 s on 4 vCPUs (Intel Xeon).", "Our DFT code, r²SCAN DFPT Γ-point phonons, permittivity and Born charges with their ground state (8 atoms, 192 k-points, further k-points of its own for the field's response): 13 s on 16 vCPUs (Intel Xeon).", "pydefect, finite-size charge corrections, 25 runs: 2 to 3 s each on 4 vCPUs, summing to 52 s.", "Its runs, timed or not, include those on the perfect crystal, and the semilocal search for the defect's structures."]}}